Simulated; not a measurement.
{"formula": "CaSb10O10S6", "space_group": "C2/c", "property": "relaxed structure and formation energy", "method": {"name": "r²SCAN", "program": "our DFT code", "known_error": "On oxides and halides in our tests, it missed measured formation enthalpies by 0.07 eV per atom and volumes by 1% on average. Its competing phases and elements may have used any of our builds. Put on one zero, their energies agreed within 0.13 meV per atom in nine of ten, but about one magnetic run in fifty ended in another state."}, "notes": ["A learned potential took the relaxation's first steps, and DFT finished it. No distortion of lower symmetry was looked for, except any that an order of spins or orbitals brings, so the crystal may be unstable against one.", "The values with spin–orbit coupling rest on a further run, with no atom moved. All the others leave it out. In our tests on six compounds, our DFT code and VASP differed by 0.01 eV per atom on average in the coupling's effect on the formation energy.", "The hull is built from a list of measured and predicted phases of these elements, in the same method. Most of those were relaxed by a learned potential and then loosely by DFT, which in a few left the potential's cell as it was.", "A label such as Sb1 counts that element's sites, in the structure's order.", "A crystal with this formula and space group has been made, but this one began from another, predicted structure, and needn't have the same arrangement of atoms.", "Our list of phases has no other structure of this formula, so none was compared.", "The gap in r²SCAN is typically 20 to 30% too narrow, by our tests."], "values": {"formation_energy_eV_per_atom": -1.174, "energy_above_hull_meV_per_atom": 0, "cohesive_energy_eV_per_atom": 3.9, "band_gap_eV": 2.13, "gap_is_direct": false, "least_direct_gap_eV": 2.18, "density_g_per_cm3": 4.77, "volume_Å3_per_atom": 20.74, "magnetic_order": "none", "formation_energy_with_spin_orbit_eV_per_atom": -1.163, "band_gap_with_spin_orbit_eV": 2.11, "least_direct_gap_with_spin_orbit_eV": 2.15, "dimensions_of_bonding": 3, "is_polar": false, "nearest_neighbours_Å": {"Sb–O": 1.97, "Ca–O": 2.42, "Sb–S": 2.43}, "neighbours": {"Ca": "8 O at 2.42 to 2.54 Å [CaO₈ triangular dodecahedron]", "Sb1 and Sb2": "4 O (3 at 1.97 to 2.04 and 1 at 2.53 to 2.61 Å) [SbO₃ trigonal pyramid; more O from 2.97 Å]", "Sb3": "3 O (1 at 1.97, 1 at 2.03 and 1 at 2.07 Å) and 1 S at 3.01 Å [SbO₃ trigonal pyramid; 3 more S at 3.56 to 3.62 Å]", "Sb4": "1 O at 2.09 Å and 3 S (1 at 2.43, 1 at 2.49 and 1 at 2.93 Å) [SbOS₃, all to one side, with angles of 82 to 161°; 1 more S at 3.45 Å]", "Sb5": "4 S at 2.45 to 2.88 Å [SbS₄, all to one side, with angles of 80 to 161°]", "O1": "3 Sb (1 at 2.02, 1 at 2.07 and 1 at 2.61 Å, the nearest two 121° apart) and 1 Ca at 2.54 Å", "O2": "3 Sb (1 at 2.00, 1 at 2.04 and 1 at 2.53 Å, the nearest two 102° apart)", "O3, O4 and O5": "2 Sb at 1.97 to 2.09 Å (120 to 129° apart) and 1 Ca at 2.42 to 2.49 Å", "S1": "3 Sb (1 at 2.46, 1 at 2.49 and 1 at 3.01 Å, the nearest two 106° apart)", "S2": "2 Sb at 2.45 and 2.67 Å (106° apart)", "S3": "3 Sb (1 at 2.43, 1 at 2.88 and 1 at 2.93 Å)"}, "shortest_distances_of_other_pairs_Å": {"Sb–Sb": 3.13, "Ca–Sb": 3.51}, "lowest_mixture_of_other_formulas": [{"formula": "Sb2OS2", "space_group": "P-1", "share_of_atoms": 0.556, "formation_energy_eV_per_atom": -0.678, "structure_is_from": "the Materials Project"}, {"formula": "Sb2O3", "space_group": "Fd-3m", "share_of_atoms": 0.216, "formation_energy_eV_per_atom": -1.406, "structure_is_from": "the Materials Project"}, {"formula": "Ca2Sb2O7", "space_group": "Imma", "share_of_atoms": 0.204, "formation_energy_eV_per_atom": -2.36, "structure_is_from": "the Materials Project"}, {"formula": "Sb", "share_of_atoms": 0.025}], "energy_above_that_mixture_meV_per_atom": -13}, "measured": ["Measured: density 4.99 g/cm³ (sarabauite, X-ray density from cell).", "Measured: density 4.8 g/cm³ (sarabauite, directly measured, natural mineral).", "Measured: volume 19.86 Å³/atom (diffraction)."], "structure": {"cell": {"a": 26.199, "b": 5.672, "c": 17.343, "beta": 119.65}, "sites": [["Ca", "4e", 0, 0.0353, 0.25], ["Sb", "8f", 0.0557, 0.0708, 0.0893], ["Sb", "8f", 0.0552, 0.487, 0.413], ["Sb", "8f", 0.0937, 0.4047, 0.7484], ["Sb", "8f", 0.1713, 0.0996, 0.4554], ["Sb", "8f", 0.2383, 0.3749, 0.1574], ["O", "8f", 0.0253, 0.3646, 0.1752], ["O", "8f", 0.0284, 0.1621, 0.4866], ["O", "8f", 0.04, 0.1562, 0.6616], ["O", "8f", 0.0612, 0.3021, 0.8236], ["O", "8f", 0.0855, 0.2217, 0.374], ["S", "8f", 0.1659, 0.0386, 0.3096], ["S", "8f", 0.1961, 0.2557, 0.6732], ["S", "8f", 0.2043, 0.4931, 0.9771]], "relaxed_in": "r²SCAN", "before_relaxation": {"source": "a calculated one from the Alexandria database", "space_group": "C2/c", "cell": {"a": 26.544, "b": 5.721, "c": 17.587, "beta": 120.06}, "sites": [["Ca", "4e", 0, 0.0267, 0.25], ["Sb", "8f", 0.0552, 0.0701, 0.091], ["Sb", "8f", 0.0557, 0.4779, 0.4137], ["Sb", "8f", 0.0939, 0.4092, 0.749], ["Sb", "8f", 0.1728, 0.0948, 0.4559], ["Sb", "8f", 0.2381, 0.3857, 0.1582], ["O", "8f", 0.0259, 0.3553, 0.175], ["O", "8f", 0.0288, 0.1633, 0.4875], ["O", "8f", 0.0392, 0.1619, 0.6617], ["O", "8f", 0.0617, 0.3089, 0.8242], ["O", "8f", 0.0858, 0.2111, 0.375], ["S", "8f", 0.1655, 0.0384, 0.3089], ["S", "8f", 0.1964, 0.242, 0.6728], ["S", "8f", 0.204, 0.494, 0.9787]]}}, "notes_on_the_results": {"notes": ["Through its 8 O, Ca shares edges with 6 Sb, and corners with 6 Sb. Through its 0 to 4 O and 0 to 4 S, each Sb shares edges with 0 to 1 Ca and 0 to 2 Sb, and corners with 0 to 1 Ca and 3 to 6 Sb (Sb–O/S–Sb 99 to 148°).", "The formation energy is relative to fcc Ca, rhombohedral Sb, O₂ molecules and orthorhombic S₈.", "No moments survive from a start with parallel spins.", "The band gap is indirect, from the zone-boundary point k = (0.5, 0.5, −0.5) to Γ. The least direct gap lies at Γ. Here k is in the reciprocal axes of the conventional cell."]}, "run_times": {"relaxation_and_ground_state": ["The learned potential PET-MAD, first guess at the structure, which DFT may not use (54 atoms): 18 s on 4 vCPUs (Intel Xeon).", "Our DFT code, r²SCAN single point, 3 runs (54 atoms): from 7 s (12 k-points) to 13 s (40 k-points) on 16 vCPUs (AMD EPYC), summing to 33 s.", "Our DFT code, r²SCAN relaxation (54 atoms, 12 k-points, 9 steps): 62 s on 16 vCPUs (Intel Xeon).", "Our DFT code, r²SCAN single point with band energies, 2 runs (54 atoms, 12 k-points): 60 s (bands at 36 k-points) and 64 s (bands at 33 k-points) on 16 vCPUs (Intel Xeon).", "Our DFT code, r²SCAN+SOC single point with band energies (54 atoms, 12 k-points, bands at 11 k-points): 85 s on 16 vCPUs (Intel Xeon).", "Together these used 82 vCPU-minutes."]}}